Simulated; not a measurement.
{"formula": "TiPt7", "space_group": "I4/mmm", "property": "relaxed structure and formation energy", "method": {"name": "r²SCAN", "program": "our DFT code", "known_error": "On alloys and other crystals with few anions or none in our tests, it missed measured formation enthalpies by 0.05 eV per atom and volumes by 1.5% on average. Its competing phases and elements may have used one too. Put on one zero, their energies agreed within 0.13 meV per atom in nine of ten, but about one magnetic run in fifty ended in another state."}, "notes": ["A learned potential took the relaxation's first steps, and DFT finished it. No distortion of lower symmetry was looked for, except any that an order of spins or orbitals brings, so the crystal may be unstable against one.", "The values with spin–orbit coupling rest on a further run, with no atom moved. All the others leave it out. In our tests on six compounds, our DFT code and VASP differed by 0.01 eV per atom on average in the coupling's effect on the formation energy.", "The hull is built from a list of measured and predicted phases of these elements, in the same method. Most of those were relaxed by a learned potential and then loosely by DFT, which in a few left the potential's cell as it was.", "In our tests the cohesive energies of 22 transition metals missed by 0.4 eV per atom on average, and a compound carries its elements' errors in proportion.", "The states at the Fermi level are averaged over about 0.1 eV.", "A label such as Pt1 counts that element's sites, in the structure's order.", "The formation energy is relative to ω-Ti (lower in r²SCAN than its usual form) and fcc Pt.", "Our list of phases has no other structure of this formula, so none was compared."], "values": {"formation_energy_eV_per_atom": -0.506, "energy_above_hull_meV_per_atom": 26, "cohesive_energy_eV_per_atom": 6.06, "band_gap_eV": 0.0, "states_at_fermi_level_per_eV_per_atom": 0.86, "unenhanced_sommerfeld_coefficient_mJ_per_K2_per_mol_of_atoms": 2.04, "density_g_per_cm3": 19.32, "volume_Å3_per_atom": 15.18, "magnetic_order": "none", "formation_energy_with_spin_orbit_eV_per_atom": -0.489, "band_gap_with_spin_orbit_eV": 0.0, "states_at_fermi_level_with_spin_orbit_per_eV_per_atom": 0.79, "dimensions_of_bonding": 3, "is_polar": false, "nearest_neighbours_Å": {"Pt–Pt": 2.73, "Ti–Pt": 2.73}, "neighbours": {"Ti": "12 Pt (8 at 2.73 and 4 at 2.78 Å) [cuboctahedron]", "Pt1": "8 Pt at 2.73 Å and 4 Ti at 2.78 Å [cuboctahedron]", "Pt2": "12 Pt (4 at 2.78, 4 at 2.79 and 4 at 2.89 Å) [cuboctahedron]", "Pt3": "2 Ti at 2.73 Å and 10 Pt at 2.73 to 2.89 Å [cuboctahedron]"}, "shortest_distances_of_other_pairs_Å": {"Ti–Ti": 3.93}, "lowest_mixture_of_other_formulas": [{"formula": "TiPt8", "space_group": "I4/mmm", "share_of_atoms": 0.75, "formation_energy_eV_per_atom": -0.487, "structure_is_from": "the Materials Project"}, {"formula": "TiPt5", "space_group": "Cmmm", "share_of_atoms": 0.25, "formation_energy_eV_per_atom": -0.663, "structure_is_from": "Alexandria"}], "energy_above_that_mixture_meV_per_atom": 26}, "structure": {"cell": {"a": 3.929, "c": 15.734}, "sites": [["Ti", "2a", 0, 0, 0], ["Pt", "2b", 0, 0, 0.5], ["Pt", "4e", 0, 0, 0.2544], ["Pt", "8g", 0, 0.5, 0.1201]], "relaxed_in": "r²SCAN", "before_relaxation": {"source": "a calculated one from the Alexandria database", "space_group": "I4/mmm", "cell": {"a": 3.955, "c": 15.913}, "sites": [["Ti", "2a", 0, 0, 0], ["Pt", "2b", 0, 0, 0.5], ["Pt", "4e", 0, 0, 0.2544], ["Pt", "8g", 0, 0.5, 0.1201]]}}, "notes_on_the_results": {"notes": ["The relaxed crystal is itself among the listed phases, one from Alexandria.", "No lower state came from starting with parallel or opposed spins."]}, "run_times": {"relaxation_and_ground_state": ["The learned potential PET-MAD, first guess at the structure, which DFT may not use (8 atoms): 22 s on 4 vCPUs (Intel Xeon).", "Our DFT code, r²SCAN single point, 17 runs (8 atoms): from 4 s (243 k-points, light settings) to 18 s (243 k-points, spin-polarised, light settings) on 4 vCPUs, summing to 3.3 min.", "Our DFT code, r²SCAN single point (8 atoms, 243 k-points, spin-polarised, light settings): 6 s on 16 vCPUs (AMD EPYC).", "Our DFT code, r²SCAN relaxation (8 atoms, 400 k-points, 5 steps): 11 s on 4 vCPUs (Intel Xeon Platinum 8488C).", "Our DFT code, r²SCAN single point with band energies (8 atoms, 400 k-points, bands at 172 k-points): 35 s on 4 vCPUs (Intel Xeon Platinum 8259CL).", "Our DFT code, r²SCAN single point with density of states (8 atoms, 144 k-points, 1,152-point k-mesh for the density of states): 20 s on 4 vCPUs (Intel Xeon Platinum 8375C).", "Our DFT code, r²SCAN+SOC single point with density of states (8 atoms, 144 k-points, 1,152-point k-mesh for the density of states): 32 s on 4 vCPUs (Intel Xeon 6975P-C).", "Together these used 23 vCPU-minutes."]}}